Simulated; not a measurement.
{"formula": "Fr4ZnAs2", "space_group": "R-3m", "property": "electric field gradients and quadrupole couplings", "method": {"name": "r²SCAN+rVV10", "program": "dft", "known_error": "In our tests on 74 crystals, 83 quadrupole couplings of various elements lay typically 10% from the measured ones, and within 25% four times in five, though small ones can be far off."}, "notes": ["The gradients are for atoms at rest. Vzz is the tensor's principal value of largest size. A coupling is the size of eQVzz/h, for the isotope's tabulated quadrupole moment Q (Stone, IAEA, INDC(NDS)-0833, 2021). A site's number counts its element's sites in the structure's order.", "We haven't compared a gradient at Fr1 and Fr2 with measurement, so the known error doesn't cover it.", "The values leave out spin–orbit coupling.", "The remaining notes are on the crystal's structure and ground state.", "Nearly all the compounds of Fr from which the hull is built are copies of like elements' compounds, so a missing competing phase is likelier than usual."], "caution": "The crystal's structure or ground state is in some doubt; see the notes after the results.", "values": {"sites": {"Fr1": {"Vzz_1e21_V_per_m2": 2.04, "asymmetry": 0.0}, "Fr2": {"Vzz_1e21_V_per_m2": 23.3, "asymmetry": 0.0}, "Zn": {"Vzz_1e21_V_per_m2": -15.7, "asymmetry": 0.0, "isotope": "67Zn", "quadrupole_coupling_size_MHz": 46.3, "highest_NQR_line_MHz": 13.9}, "As": {"Vzz_1e21_V_per_m2": 5.29, "asymmetry": 0.0, "Vzz_axis": "along c (towards a neighbouring Zn)", "isotope": "75As", "quadrupole_coupling_size_MHz": 39.7, "highest_NQR_line_MHz": 19.9}}}, "structure": {"cell": {"a": 6.3, "c": 28.289}, "sites": [["Fr", "6c", 0, 0, 0.2092], ["Fr", "6c", 0, 0, 0.3733], ["Zn", "3a", 0, 0, 0], ["As", "6c", 0, 0, 0.0808]], "relaxed_in": "r²SCAN+rVV10", "starting_structure": "a guess, made by putting other elements into another crystal's structure, with its cell estimated from like compounds, by learned potentials and a fit to DFT's volumes"}, "ground_state": {"method": "r²SCAN+rVV10", "program": "dft", "energy_above_hull_meV_per_atom": 0, "magnetic_order": "none"}, "notes_on_the_results": {"notes": ["By Löwdin's projections, As's p orbital along the axis of Vzz holds 1.44 electrons, and the two across it 1.64 each on average. These counts move charge from anions to cations, so they compare only between sites with like neighbours, and to about 0.03 electron. In our tests an imbalance of under 0.2 electron followed the gradient poorly.", "The remaining notes are on the crystal's structure and ground state.", "At its size, the gap in r²SCAN+rVV10 is typically 20 to 40% too narrow, by our tests, and can be under half the real one."]}, "run_times": {"this_property": ["r²SCAN+rVV10 single point with electric field gradients (7 atoms, 196 k-points): 49 s on 4 vCPUs (Intel Xeon).", "r²SCAN+rVV10 single point (7 atoms, 196 k-points): 66 s on 4 vCPUs (Intel Xeon).", "Together these used 7.7 vCPU-minutes."]}}